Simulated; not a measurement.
{"formula": "CsPb2Br5", "space_group": "I4/mcm", "property": "the gap, split-off energies, and Rashba and valley splittings of an insulator", "method": {"name": "a study of the band edges with spin–orbit coupling, starting from the crystal as relaxed in r²SCAN+rVV10", "program": "dft", "settings": {"functional": "r2SCAN"}, "run_in": "r²SCAN with spin–orbit coupling", "as_run": ["The DFT code calculated the crystal again in r²SCAN with spin–orbit coupling, self-consistently and with no atom moved."], "in_general": "The DFT code finds the band edges self-consistently with spin–orbit coupling, on the ground state's structure. A Rashba or other linear coefficient is half the slope at which the spins' branches part, from where time reversal joins them. In r²SCAN, split-off energies lie typically 5% under the measurements in Carrier and Wei (arXiv:cond-mat/0403409). One giant Rashba splitting matches Sakano's photoemission (arXiv:1205.3005). The gaps are too narrow. The DFT code gives the levels and spins. Our own scripts take their differences and slopes, and take the crystal field out of a split-off energy by Hopfield's model."}, "notes": ["The DFT code calculated the crystal again in r²SCAN with spin–orbit coupling, self-consistently and with no atom moved.", "The crystal has an inversion, which with time reversal keeps every level twofold, so no band's spins are split."], "structure": {"cell": {"a": 8.452, "c": 14.983}, "sites": [["Cs", "4a", 0, 0, 0.25], ["Pb", "8h", 0.1653, 0.6653, 0], ["Br", "4c", 0, 0, 0], ["Br", "16l", 0.1527, 0.6527, 0.3691]], "relaxed_in": "r²SCAN+rVV10", "starting_structure": "a calculated one from the Materials Project"}, "values": {"band_gap_with_spin–orbit_coupling_in_r²SCAN_in_eV": 2.82, "split-off_energy_of_the_valence_edge_in_r²SCAN_in_eV": null, "spin_splitting_at_the_valence_edge_in_r²SCAN_in_meV": 0, "linear_coefficient_of_the_valence_edge's_spin_splitting_in_r²SCAN_in_eV_Å": 0, "share_of_Rashba's_pattern_in_the_valence_edge's_spins_in_r²SCAN_in_%": 0, "share_of_the_valence_edge's_spins_on_one_axis_in_r²SCAN_in_%": null, "overall_share_of_the_valence_edge's_spins_on_one_axis_in_r²SCAN_in_%": null, "split-off_energy_of_the_conduction_edge_in_r²SCAN_in_eV": null, "spin_splitting_at_the_conduction_edge_in_r²SCAN_in_meV": 0, "linear_coefficient_of_the_conduction_edge's_spin_splitting_in_r²SCAN_in_eV_Å": 0, "share_of_Rashba's_pattern_in_the_conduction_edge's_spins_in_r²SCAN_in_%": 0, "share_of_the_conduction_edge's_spins_on_one_axis_in_r²SCAN_in_%": null, "overall_share_of_the_conduction_edge's_spins_on_one_axis_in_r²SCAN_in_%": null, "valley_splitting_of_the_valence_edge_in_r²SCAN_in_meV": 0}, "notes_on_the_results": {"notes": ["Band gap with the coupling: 2.82 eV, indirect, from a point near k = (0.53, 0, 0.03) to a point near k = (0, 0, 0.96), against 3.43 eV without it. Here k is in the reciprocal axes of the conventional cell.", "Without the coupling, neither edge is a threefold level that lies clear of the other bands, so no split-off energy is given."]}, "run_times": {"this_calculation": ["r²SCAN single point, 2 runs (16 atoms): 6 s (16 k-points) and 13 s (75 k-points) on 4 vCPUs (AMD EPYC).", "r²SCAN single point with band energies, 4 runs (16 atoms, 16 k-points): from 6 s (bands at 38 k-points) to 30 s (bands at 35 k-points) on 16 vCPUs, summing to 61 s.", "r²SCAN+SOC single point with band energies (16 atoms, 16 k-points, with a search for the band edges over many further k-points): 34 s on 16 vCPUs (AMD EPYC).", "Together these used 27 vCPU-minutes."]}}